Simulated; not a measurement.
{"formula": "HgGa2O4", "space_group": "Fd-3m", "property": "electric field gradients and quadrupole couplings", "method": {"name": "r²SCAN", "program": "dft", "known_error": "In our tests on 74 crystals, 83 quadrupole couplings of various elements lay typically 10% from the measured ones, and within 25% four times in five, though small ones can be far off."}, "notes": ["The gradients are for atoms at rest. Vzz is the tensor's principal value of largest size. A coupling is the size of eQVzz/h, for the isotope's tabulated quadrupole moment Q (Stone, IAEA, INDC(NDS)-0833, 2021).", "Spin–orbit coupling is left out, which can move the gradients at and beside Hg. In our tests it moved some heavy elements' by next to nothing, and Bi's in Bi₂Se₃ by over half.", "The remaining notes are on the crystal's structure and ground state.", "The gap in r²SCAN is typically 20 to 30% too narrow, by our tests."], "caution": "The crystal's structure or ground state is in some doubt; see the notes after the results.", "values": {"sites": {"Hg": {"Vzz_1e21_V_per_m2": 0.0}, "Ga": {"Vzz_1e21_V_per_m2": -4.33, "asymmetry": 0.0, "Vzz_axis": "along ⟨111⟩", "isotope": "69Ga", "quadrupole_coupling_size_MHz": 17.9, "highest_NQR_line_MHz": 8.96}, "O": {"Vzz_1e21_V_per_m2": 0.66, "asymmetry": 0.0, "isotope": "17O", "quadrupole_coupling_size_MHz": 0.409, "highest_NQR_line_MHz": 0.123}}}, "structure": {"origin_choice": 2, "cell": {"a": 8.693}, "sites": [["Hg", "8a", 0.125, 0.125, 0.125], ["Ga", "16d", 0.5, 0.5, 0.5], ["O", "32e", 0.2702, 0.2702, 0.2702]], "relaxed_in": "r²SCAN", "starting_structure": "a calculated one from the Materials Project"}, "ground_state": {"method": "r²SCAN", "program": "dft", "energy_above_hull_meV_per_atom": 48, "magnetic_order": "none"}, "notes_on_the_results": {"notes": ["Among the atoms of Ga, Vzz lies along 4 different directions.", "By Löwdin's projections, Ga's p orbital along the axis of Vzz holds 0.43 electrons, and the two across it 0.43 each on average. These counts move charge from anions to cations, so they compare only between sites with like neighbours, and to about 0.03 electron. In our tests an imbalance of under 0.2 electron followed the gradient poorly.", "The remaining notes are on the crystal's structure and ground state.", "Another structure of this formula, one from the Materials Project in space group Pnma, lies 16 meV per atom below the crystal."]}, "run_times": {"this_property": ["r²SCAN single point with electric field gradients (14 atoms, 6×6×6 k-mesh): 11 s on 4 vCPUs (Intel Xeon).", "r²SCAN single point (14 atoms, 6×6×6 k-mesh): 12 s on 4 vCPUs (Intel Xeon).", "Together these used 92 vCPU-seconds."]}}